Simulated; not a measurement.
{"formula": "CsTlTeSe3", "space_group": "Cmcm", "property": "electric field gradients and quadrupole couplings", "method": {"name": "r²SCAN+rVV10", "program": "dft", "known_error": "In our tests on 74 crystals, 83 quadrupole couplings of various elements lay typically 10% from the measured ones, and within 25% four times in five, though small ones can be far off."}, "notes": ["The gradients are for atoms at rest. Vzz is the tensor's principal value of largest size. A coupling is the size of eQVzz/h, for the isotope's tabulated quadrupole moment Q (Stone, IAEA, INDC(NDS)-0833, 2021). A site's number counts its element's sites in the structure's order.", "Spin–orbit coupling is left out, which can move the gradients at and beside Tl and Te. In our tests it moved some heavy elements' by next to nothing, and Bi's in Bi₂Se₃ by over half.", "We haven't compared a gradient at Tl with measurement, so the known error doesn't cover it.", "The remaining notes are on the crystal's structure and ground state.", "The ground state's two gaps alone don't show whether spin–orbit coupling has inverted the bands."], "caution": "The crystal's structure or ground state is in some doubt; see the notes after the results.", "values": {"sites": {"Cs": {"Vzz_1e21_V_per_m2": -5.4, "asymmetry": 0.05, "Vzz_axis": "along a", "isotope": "133Cs", "quadrupole_coupling_size_MHz": 0.447, "highest_NQR_line_MHz": 0.096}, "Tl": {"Vzz_1e21_V_per_m2": -21.0, "asymmetry": 0.36}, "Te": {"Vzz_1e21_V_per_m2": -19.8, "asymmetry": 0.13}, "Se1": {"Vzz_1e21_V_per_m2": 34.2, "asymmetry": 0.12}, "Se2": {"Vzz_1e21_V_per_m2": 51.5, "asymmetry": 0.02}}}, "structure": {"cell": {"a": 5.346, "b": 13.63, "c": 12.45}, "sites": [["Cs", "4c", 0, 0.2567, 0.25], ["Tl", "4a", 0, 0, 0], ["Te", "4c", 0, 0.5326, 0.25], ["Se", "4c", 0, 0.9704, 0.25], ["Se", "8f", 0, 0.3575, 0.5896]], "relaxed_in": "r²SCAN+rVV10", "starting_structure": "a calculated one from the Alexandria database"}, "ground_state": {"method": "r²SCAN+rVV10", "program": "dft", "energy_above_hull_meV_per_atom": 88, "magnetic_order": "none"}, "notes_on_the_results": {"notes": ["The remaining notes are on the crystal's structure and ground state.", "In r²SCAN+rVV10, a gap as narrow as this crystal's is often half the real one, or less."]}, "run_times": {"this_property": ["r²SCAN+rVV10 single point with electric field gradients (12 atoms, 80 k-points): 32 s on 4 vCPUs (Intel Xeon)."]}}